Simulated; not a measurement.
{"formula": "Zn2Fe(PO4)2", "space_group": "P-1", "property": "dielectric response", "method": {"name": "r²SCAN+U (U = 2.5 eV on Fe) finite displacements for the vibrations and the Born charges, by forces and Berry phases, and HSE06 perturbation theory for the electronic permittivity, at 0 K, in its magnetic order", "program": "dft", "known_error": "In our tests of this method on magnetic insulators in which HSE06 gave a value, most of them with a U, the electronic permittivity was typically 5% from the measured one (12 crystals, whose mean errors reached 10%), and the static one typically 7% (15, many measured at room temperature, whose mean errors reached 21%)."}, "notes": ["Perturbation theory here doesn't take r²SCAN with spin, so the electronic permittivity is HSE06's, on the same structure.", "The indices and the reflectance, at normal incidence, hold well below the gap and above the vibrations, and the polarisability is by Clausius and Mossotti's relation. A single permittivity is a mean over directions, and the single index and the reflectance follow from the mean electronic permittivity. The principal indices are listed lowest first, and the birefringence is their spread.", "Tensors have x along a and y in the plane of a and b, and a Born tensor is that of the atom at its site's listed position, with a row for each direction of the field. An element's sites are numbered in the structure's order.", "The listed frequencies are harmonic, at Γ and transverse, with each degenerate set given once. Stability away from Γ wasn't calculated.", "The remaining notes are on the crystal's structure and ground state.", "The crystal's structure is within 0.1 Å of space group P-3.", "In our tests on oxides, the gap in r²SCAN with a U missed measured ones by 0.5 eV on average, and was about as often too wide as too narrow.", "r²SCAN+U can choose the wrong magnetic order, or give one to a crystal that really has none.", "With a U, an order of the d orbitals can distort a crystal far more than it really does."], "caution": "The crystal's structure or ground state is in some doubt; see the notes after the results.", "values": {"static_permittivity": 7.71, "electronic_permittivity": 2.79, "ionic_permittivity": 4.92, "refractive_index": 1.67, "principal_refractive_indices": [1.664, 1.672, 1.674], "birefringence": 0.011, "reflectance_below_the_gap": 0.063, "electronic_polarisability_Å3_per_formula_unit": 14.0, "static_permittivity_tensor": [[8.56, 0.29, -0.17], [0.29, 8.55, -0.14], [-0.17, -0.14, 6.01]], "electronic_permittivity_tensor": [[2.8, 0, 0], [0, 2.79, -0.01], [0, -0.01, 2.77]], "born_charges_e": [{"site": "Zn", "mean": 2.16, "tensor": [[2.11, -0.1, 0], [0.11, 2.13, -0.01], [0.01, 0, 2.25]]}, {"site": "Fe", "mean": 2.49, "tensor": [[2.58, 0.13, -0.05], [-0.09, 2.47, 0.07], [-0.07, 0.05, 2.42]]}, {"site": "P", "mean": 3.54, "tensor": [[3.56, 0.1, 0], [-0.13, 3.52, 0], [0, 0, 3.53]]}, {"site": "O1", "mean": -1.77, "tensor": [[-2.46, 0.06, -0.43], [0.11, -1.48, -0.29], [-0.41, -0.32, -1.37]]}, {"site": "O2", "mean": -1.75, "tensor": [[-1.78, -0.47, -0.02], [-0.42, -2.09, 0.49], [-0.06, 0.5, -1.38]]}, {"site": "O3", "mean": -1.64, "tensor": [[-1.04, 0.02, 0], [-0.01, -1.04, 0.01], [-0.01, 0.01, -2.85]]}, {"site": "O4", "mean": -1.78, "tensor": [[-1.69, 0.34, 0.48], [0.38, -2.27, -0.24], [0.5, -0.22, -1.39]]}], "infrared_active_frequencies_cm-1": [93, 97, 187, 191, 222, 237, 253, 256, 388, 439, 445, 590, 592, 596, 944, 965, 973, 1204], "permittivity_that_each_adds": [0.91, 0.7, 0.21, 0.14, 0.34, 0.36, 0.6, 0.59, 0.11, 0.02, 0.01, 0.11, 0.13, 0.12, 0.03, 0.2, 0.2, 0.13], "other_optical_frequencies_cm-1": [82, 96, 142, 174, 181, 265, 277, 288, 413, 445, 452, 579, 589, 620, 935, 958, 971, 1211], "highest_polar_longitudinal_frequency_cm-1": 1294}, "structure": {"cell": {"a": 5.003, "b": 5.038, "c": 7.174, "alpha": 89.74, "beta": 89.59, "gamma": 60.46}, "sites": [["Zn", "2i", 0.3335, 0.3309, 0.7214], ["Fe", "1a", 0, 0, 0], ["P", "2i", 0.333, 0.3332, 0.2501], ["O", "2i", 0.0462, 0.3256, 0.1752], ["O", "2i", 0.327, 0.6257, 0.1753], ["O", "2i", 0.3335, 0.33, 0.459], ["O", "2i", 0.3732, 0.9501, 0.8259]], "relaxed_in": "r²SCAN+U (U = 2.5 eV on Fe)", "starting_structure": "a calculated one, made by putting other elements into a structure from the Materials Project or the Crystallography Open Database and relaxing it with the learned potential PET-OMat"}, "ground_state": {"method": "r²SCAN+U", "program": "dft", "energy_above_hull_meV_per_atom": 5, "magnetic_order": "ferromagnetic", "kind_of_order_is_decided_in_this_method": false}, "notes_on_the_results": {"notes": ["Of the 4.92 that the ions add to the mean permittivity, 0.91 comes from the vibration at 93 cm⁻¹ (kinetic energy 88% O and 10% Zn), 0.70 from that at 97 cm⁻¹ (87% O and 11% Zn) and 0.60 from that at 253 cm⁻¹ (56% O and 33% Zn). The polar vibrations' mean frequency, weighted by what each adds and taken over inverse squares, is 148 cm⁻¹.", "The lowest optical vibration's kinetic energy is 55% Zn, 32% O and 13% P, and the highest one's 66% O and 34% P.", "The structure's symmetry forbids piezoelectricity.", "For comparison, the crystal was relaxed again and calculated wholly in PBEsol, with a U of 3.5 eV on Fe. Its volume there is 0.2% smaller. Its gap on the k-mesh is then 2.71 eV. That gives a mean electronic permittivity of 3.12 and a static one of 8.42, with the lowest vibration at 85 cm⁻¹. That relaxation, and any run in PBEsol with phonons or Berry phases, count in this record's times, but not in its values.", "The remaining notes are on the crystal's structure and ground state.", "The crystal's relaxation began in space group P-3 with 13 atoms in the primitive cell, and didn't keep that symmetry.", "The magnetic order is undecided, since the lowest states are too close to rank with confidence.", "The gap depends on the order: in r²SCAN+U and on the same k-points, another state, with opposed spins and no net moment, has a gap that is 0.10 eV wider."]}, "run_times": {"this_property": ["r²SCAN+U finite-difference Γ-point phonons with their ground state (13 atoms, 75 k-points, spin-polarised): 15 min on 16 vCPUs (AMD EPYC).", "r²SCAN+U single point with Berry-phase polarisation, 40 runs (13 atoms, 100 k-points, spin-polarised): 13 to 24 s each on 16 vCPUs (AMD EPYC), summing to 13 min.", "HSE06 single point (13 atoms, 18 k-points, spin-polarised): 3.0 min on 16 vCPUs (AMD EPYC).", "HSE06 DFPT permittivity and Born charges with their ground state (13 atoms, 18 k-points, further k-points of its own for the field's response, spin-polarised): 4.1 min on 16 vCPUs (AMD EPYC).", "PBEsol+U single point, 4 runs (13 atoms, spin-polarised): from 11 s (48 k-points, light settings) to 23 s (75 k-points) on 4 vCPUs (AMD EPYC), summing to 61 s.", "PBEsol+U search for the lowest filling of the orbitals, 2 runs (13 atoms, 18 k-points, spin-polarised, light settings): 9 to 13 s each on 4 vCPUs (AMD EPYC).", "PBEsol+U relaxation, 2 runs (13 atoms, spin-polarised): 25 s (75 k-points, 8 steps) and 27 s (288 k-points, 2 steps) on 16 vCPUs (AMD EPYC).", "PBEsol+U single point with band energies, 2 runs (13 atoms, 288 k-points, spin-polarised): 18 s (bands at 14 k-points) and 22 s (bands at 195 k-points) on 16 vCPUs (AMD EPYC).", "PBEsol+U DFPT Γ-point phonons, permittivity and Born charges with their ground state (13 atoms, 108 k-points, spin-polarised): 11 min on 16 vCPUs (AMD EPYC).", "Together these used 13 vCPU-hours."]}}